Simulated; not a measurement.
{"material": "Sb(0001) on MoSi₂(110) (molybdenum disilicide structure)", "family": "metal films on silicides and a germanide", "design": {"metal": "Sb(0001)", "substrate": "MoSi2(110)"}, "interface": "Sb(0001) on MoSi₂(110) (molybdenum disilicide structure)", "metal_structure": "α-arsenic", "model": "A clean film on a clean face, at 0 K. It is strained to a common cell with at least six of its atoms to a layer, and never to a smaller one or a multiple of that, even where the two lattices match, so it usually meets the face at many different sites. The work of adhesion is the work to part them, or twice the metal's surface energy if that is less. The contact angle follows from it by the Young–Dupré equation.", "method": "r²SCAN+rVV10 with PAW at 450 eV, in the DFT code. The learned potential PET-MAD searched for the face's reconstruction and the film's placing, and DFT relaxed the lowest that it found, with the ceramic's lower half held and the film's outer layers rigid. There is no dipole correction. The metal's surface energy is for the film's own strain, by r²SCAN+rVV10, with its own PAW datasets and a smooth cutoff centred on 300 eV. The crystal was strained in the plane as the film is, and its planes' spacing was relaxed. A slab of eight such planes, with one cell in the plane and so no room to reconstruct, was relaxed, and counted from that crystal. With no strain that method gives 0.29 J/m², against 0.30 at 450 eV in the DFT code. Each material's crystal, the ceramic's surface energy and an insulator's band edges were calculated once beforehand, and aren't among this design's timed runs. The crystals and edges are from the DFT code, and a surface energy whose method isn't given above is from the DFT code.", "check_against_measurements": {"summary": "No measurement of wetting was found for these crystals, so the values are unchecked. On insulating oxides and halides, the same method's changes were 0.73 J/m² off, against 0.84 for predicting none.", "properties": {}}, "caution": "Some of these results are doubtful; see the notes after them.", "work_of_adhesion_J_per_m2": 0.72, "work_to_part_J_per_m2": 1.34, "work_to_part_before_sides_relax_J_per_m2": 1.98, "work_to_part_by_PET_MAD_J_per_m2": 0.91, "given_back_as_sides_relax_J_per_m2": {"film": 0.55, "ceramic": 0.09}, "contact_angle_degrees": 0, "metal_surface_energy_J_per_m2": 0.36, "ceramic_surface_energy_mean_of_both_faces_J_per_m2": 2.56, "first_layer_above_highest_ceramic_atom_angstrom": 2.22, "first_layer_to_nearest_ceramic_atom": {"Sb–Mo": {"least_angstrom": 2.69, "mean_angstrom": 2.83, "film_atoms": 7, "film_atoms_near_the_least": 7, "near_means_within_angstrom": 0.35}, "Sb–Si": {"least_angstrom": 2.63, "mean_angstrom": 2.92, "film_atoms": 7, "film_atoms_near_the_least": 4, "near_means_within_angstrom": 0.35}}, "in_the_top_angstrom_of_a_cell_of_the_bare_face": "2 Si and 1 Mo", "area_angstrom2": 123.6, "film_principal_strains": [0.0446, 0.0421], "angle_as_laid_between_film_shortest_in_plane_bond_and_face_shortest_repeat_degrees": 21.7, "k_mesh": [3, 3, 1], "crystals": ["MoSi₂ is indexed in I4/mmm, with a = 3.197 Å, c = 7.811 Å, as DFT relaxed it. It started from the Crystallography Open Database's entry 1010282, which PET-MAD relaxed first.", "Sb is indexed in R-3m, with a = 4.328 Å, c = 11.344 Å, as DFT relaxed it. It started from the Crystallography Open Database's entry 9009655, which PET-MAD relaxed first."], "structure_relaxed_by_PET_MAD": {"cell_angstrom": [[9.009, 7.826, 0.0], [-11.29, 3.913, 0.0], [0.0, 0.0, 29.229]], "elements": ["Mo", "Mo", "Mo", "Mo", "Mo", "Mo", "Mo", "Si", "Si", "Si", "Si", "Si", "Si", "Si", "Si", "Si", "Si", "Si", "Si", "Si", "Si", "Mo", "Mo", "Mo", "Mo", "Mo", "Mo", "Mo", "Si", "Si", "Si", "Si", "Si", "Si", "Si", "Si", "Si", "Si", "Si", "Si", "Si", "Si", "Mo", "Mo", "Mo", "Mo", "Mo", "Mo", "Mo", "Si", "Si", "Si", "Si", "Si", "Si", "Si", "Si", "Si", "Si", "Si", "Si", "Si", "Si", "Mo", "Mo", "Mo", "Mo", "Mo", "Mo", "Mo", "Si", "Si", "Si", "Si", "Si", "Si", "Si", "Si", "Si", "Si", "Si", "Si", "Si", "Si", "Sb", "Sb", "Sb", "Sb", "Sb", "Sb", "Sb", "Sb", "Sb", "Sb", "Sb", "Sb", "Sb", "Sb", "Sb", "Sb", "Sb", "Sb", "Sb", "Sb", "Sb", "Sb", "Sb", "Sb", "Sb", "Sb", "Sb", "Sb", "Sb", "Sb", "Sb", "Sb", "Sb", "Sb", "Sb", "Sb", "Sb", "Sb", "Sb", "Sb", "Sb", "Sb"], "positions_angstrom": [[-3.395, 5.869, 5.577], [-1.147, 9.782, 5.577], [1.118, 5.869, 5.577], [-5.643, 1.956, 5.577], [-7.908, 5.869, 5.577], [5.63, 5.869, 5.577], [-1.13, 1.956, 5.577], [-1.127, 7.182, 5.5], [-7.888, 3.269, 5.5], [3.385, 7.182, 5.5], [-3.375, 3.269, 5.5], [-5.64, 7.182, 5.5], [7.898, 7.182, 5.5], [1.137, 3.269, 5.5], [-5.665, 4.557, 5.5], [-3.417, 8.47, 5.5], [-1.153, 4.557, 5.5], [1.095, 8.47, 5.5], [-10.178, 4.557, 5.5], [3.36, 4.557, 5.5], [5.608, 8.47, 5.5], [-6.777, 3.913, 7.746], [-4.529, 7.826, 7.746], [-2.264, 3.913, 7.746], [-0.016, 7.826, 7.746], [0.0, 0.0, 7.746], [2.248, 3.913, 7.746], [4.496, 7.826, 7.746], [-4.511, 5.224, 7.746], [-2.263, 9.137, 7.746], [0.002, 5.224, 7.746], [2.25, 9.137, 7.746], [-9.023, 5.224, 7.746], [4.515, 5.224, 7.746], [-2.246, 1.312, 7.746], [-2.283, 6.514, 7.746], [-0.035, 10.427, 7.746], [2.23, 6.514, 7.746], [-4.531, 2.601, 7.746], [-6.796, 6.514, 7.746], [6.742, 6.514, 7.746], [-0.018, 2.601, 7.746], [-3.399, 5.877, 9.99], [-1.152, 9.781, 10.026], [1.118, 5.874, 10.014], [-5.643, 1.948, 10.002], [-7.915, 5.862, 9.999], [5.622, 5.869, 10.004], [-1.132, 1.964, 9.983], [-1.127, 7.183, 10.038], [-7.887, 3.264, 9.993], [3.387, 7.188, 10.001], [-3.382, 3.268, 9.999], [-5.664, 7.173, 10.011], [7.896, 7.193, 10.034], [1.137, 3.272, 10.025], [-5.656, 4.559, 10.001], [-3.429, 8.47, 9.97], [-1.145, 4.569, 10.006], [1.092, 8.47, 10.04], [-10.184, 4.56, 10.03], [3.359, 4.553, 10.025], [5.62, 8.474, 10.027], [-6.744, 3.885, 12.204], [-4.579, 7.816, 12.201], [-2.271, 3.953, 12.199], [-0.036, 7.842, 12.244], [-2.267, 11.732, 12.238], [2.231, 3.894, 12.234], [4.533, 7.836, 12.23], [-4.522, 5.234, 12.225], [-2.355, 9.102, 12.186], [-0.003, 5.239, 12.253], [2.284, 9.117, 12.26], [-8.985, 5.173, 12.262], [4.493, 5.246, 12.253], [-2.202, 1.344, 12.273], [-2.321, 6.55, 12.268], [0.024, 10.445, 12.251], [2.259, 6.529, 12.24], [-4.487, 2.596, 12.241], [-6.824, 6.484, 12.267], [6.743, 6.501, 12.255], [-0.056, 2.623, 12.232], [-0.915, 13.914, 14.752], [2.61, 11.319, 14.88], [3.746, 15.574, 14.854], [5.998, 8.224, 14.896], [6.804, 12.43, 14.849], [-1.456, 9.819, 14.617], [11.07, 14.34, 14.869], [1.022, 15.83, 16.084], [4.38, 13.127, 16.363], [-4.1, 9.9, 16.372], [7.748, 10.206, 16.374], [8.396, 14.651, 15.945], [0.161, 11.622, 16.383], [3.482, 8.816, 16.276], [-2.487, 11.858, 18.437], [1.064, 9.064, 18.437], [1.7, 13.535, 18.437], [4.616, 6.269, 18.437], [5.251, 10.741, 18.437], [5.886, 15.212, 18.437], [9.438, 12.418, 18.437], [-0.88, 13.908, 19.947], [2.672, 11.113, 19.947], [3.307, 15.585, 19.947], [6.223, 8.318, 19.947], [6.859, 12.79, 19.947], [-1.515, 9.436, 19.947], [11.045, 14.467, 19.947], [0.728, 15.958, 22.218], [4.279, 13.163, 22.218], [-4.094, 9.809, 22.218], [7.831, 10.368, 22.218], [8.466, 14.84, 22.218], [0.092, 11.486, 22.218], [3.644, 8.691, 22.218], [-2.487, 11.858, 23.729], [1.064, 9.064, 23.729], [1.7, 13.535, 23.729], [4.616, 6.269, 23.729], [5.251, 10.741, 23.729], [5.886, 15.212, 23.729], [9.438, 12.418, 23.729]]}, "structure_relaxed_by_DFT": {"cell_angstrom": [[9.009, 7.826, 0.0], [-11.29, 3.913, 0.0], [0.0, 0.0, 29.229]], "elements": ["Mo", "Mo", "Mo", "Mo", "Mo", "Mo", "Mo", "Si", "Si", "Si", "Si", "Si", "Si", "Si", "Si", "Si", "Si", "Si", "Si", "Si", "Si", "Mo", "Mo", "Mo", "Mo", "Mo", "Mo", "Mo", "Si", "Si", "Si", "Si", "Si", "Si", "Si", "Si", "Si", "Si", "Si", "Si", "Si", "Si", "Mo", "Mo", "Mo", "Mo", "Mo", "Mo", "Mo", "Si", "Si", "Si", "Si", "Si", "Si", "Si", "Si", "Si", "Si", "Si", "Si", "Si", "Si", "Mo", "Mo", "Mo", "Mo", "Mo", "Mo", "Mo", "Si", "Si", "Si", "Si", "Si", "Si", "Si", "Si", "Si", "Si", "Si", "Si", "Si", "Si", "Sb", "Sb", "Sb", "Sb", "Sb", "Sb", "Sb", "Sb", "Sb", "Sb", "Sb", "Sb", "Sb", "Sb", "Sb", "Sb", "Sb", "Sb", "Sb", "Sb", "Sb", "Sb", "Sb", "Sb", "Sb", "Sb", "Sb", "Sb", "Sb", "Sb", "Sb", "Sb", "Sb", "Sb", "Sb", "Sb", "Sb", "Sb", "Sb", "Sb", "Sb", "Sb"], "positions_angstrom": [[-3.395, 5.869, 5.577], [-1.147, 9.782, 5.577], [1.118, 5.869, 5.577], [-5.643, 1.956, 5.577], [-7.908, 5.869, 5.577], [5.63, 5.869, 5.577], [-1.13, 1.956, 5.577], [-1.127, 7.182, 5.5], [-7.888, 3.269, 5.5], [3.385, 7.182, 5.5], [-3.375, 3.269, 5.5], [-5.64, 7.182, 5.5], [7.898, 7.182, 5.5], [1.137, 3.269, 5.5], [-5.665, 4.557, 5.5], [-3.417, 8.47, 5.5], [-1.153, 4.557, 5.5], [1.095, 8.47, 5.5], [-10.178, 4.557, 5.5], [3.36, 4.557, 5.5], [5.608, 8.47, 5.5], [-6.777, 3.913, 7.746], [-4.529, 7.826, 7.746], [-2.264, 3.913, 7.746], [-0.016, 7.826, 7.746], [0.0, 0.0, 7.746], [2.248, 3.913, 7.746], [4.496, 7.826, 7.746], [-4.511, 5.224, 7.746], [-2.263, 9.137, 7.746], [0.002, 5.224, 7.746], [2.25, 9.137, 7.746], [-9.023, 5.224, 7.746], [4.515, 5.224, 7.746], [-2.246, 1.312, 7.746], [-2.283, 6.514, 7.746], [-0.035, 10.427, 7.746], [2.23, 6.514, 7.746], [-4.531, 2.601, 7.746], [-6.796, 6.514, 7.746], [6.742, 6.514, 7.746], [-0.018, 2.601, 7.746], [-3.397, 5.882, 9.972], [-1.156, 9.805, 10.017], [1.107, 5.86, 10.042], [-5.642, 1.946, 9.977], [-7.906, 5.867, 9.997], [5.623, 5.872, 9.989], [-1.134, 1.958, 9.989], [-1.14, 7.191, 10.035], [-7.884, 3.263, 9.986], [3.373, 7.172, 10.023], [-3.384, 3.259, 10.006], [-5.663, 7.172, 10.002], [7.89, 7.197, 10.042], [1.135, 3.257, 10.031], [-5.636, 4.554, 9.996], [-3.418, 8.479, 9.967], [-1.154, 4.577, 10.017], [1.092, 8.476, 10.026], [-10.182, 4.568, 10.052], [3.346, 4.544, 10.046], [5.627, 8.48, 10.03], [-6.7, 3.885, 12.174], [-4.566, 7.834, 12.149], [-2.29, 3.95, 12.166], [-0.07, 7.894, 12.221], [-2.231, 11.765, 12.266], [2.271, 3.836, 12.351], [4.448, 7.785, 12.199], [-4.502, 5.235, 12.211], [-2.392, 9.124, 12.187], [-0.019, 5.217, 12.358], [2.27, 9.146, 12.239], [-8.899, 5.136, 12.227], [4.512, 5.201, 12.224], [-2.256, 1.326, 12.446], [-2.323, 6.558, 12.269], [0.075, 10.46, 12.245], [2.176, 6.571, 12.282], [-4.488, 2.549, 12.234], [-6.764, 6.467, 12.282], [6.713, 6.547, 12.251], [-0.112, 2.676, 12.195], [-1.265, 13.604, 14.432], [2.693, 11.565, 14.866], [3.905, 15.763, 14.787], [6.37, 8.694, 15.06], [6.834, 12.67, 14.771], [-1.333, 9.898, 14.483], [12.44, 14.781, 14.685], [1.019, 15.846, 15.082], [4.473, 13.38, 16.316], [-3.991, 10.142, 16.333], [7.98, 10.646, 16.46], [9.354, 14.462, 14.654], [0.317, 11.746, 16.399], [3.797, 9.25, 16.39], [-2.273, 12.166, 18.388], [1.279, 9.371, 18.388], [1.914, 13.842, 18.388], [4.83, 6.576, 18.388], [5.466, 11.048, 18.388], [6.101, 15.519, 18.388], [9.652, 12.724, 18.388], [-0.665, 14.215, 19.898], [2.886, 11.42, 19.898], [3.522, 15.892, 19.898], [6.438, 8.625, 19.898], [7.073, 13.097, 19.898], [-1.3, 9.743, 19.898], [11.26, 14.774, 19.898], [0.942, 16.265, 22.169], [4.494, 13.47, 22.169], [-3.88, 10.116, 22.169], [8.045, 10.675, 22.169], [8.68, 15.147, 22.169], [0.307, 11.793, 22.169], [3.858, 8.998, 22.169], [-2.273, 12.166, 23.68], [1.279, 9.371, 23.68], [1.914, 13.842, 23.68], [4.83, 6.576, 23.68], [5.466, 11.048, 23.68], [6.101, 15.519, 23.68], [9.652, 12.724, 23.68]]}, "work_of_adhesion_is_capped": "The calculated work to part is larger than the metal's own work of cohesion, so the work of adhesion is the latter. The work to part is the interface's, and a margin of under about 0.1 J/m² doesn't settle which would break first.", "notes_on_the_results": {"warnings": ["The first layer's atoms have moved sideways against one another by 0.7 Å in rms, so that layer has turned or rearranged under the rest of the film, and the results are for that structure. In PET-MAD this placing takes 0.91 J/m² to part, against a median of 1.07 for all 16.", "To fit the cell, the film's area is enlarged by over 5%. The metal's surface energy is that strained film's. The comparison with measurements used unstrained ones, so it doesn't test this one.", "The work to part, the contact angle and any cap on the work of adhesion are the strained film's too. A thick film or a drop would shed the strain, and its values would need a less strained cell."]}, "run_times": ["search of a film's placings with PET-MAD (126 atoms): 106 s on 16 vCPUs (AMD EPYC).", "r²SCAN+rVV10 relaxation of a slab, 6 runs (42 to 126 atoms): 69 to 4,866 s each on 16 vCPUs (AMD EPYC, Intel Xeon).", "r²SCAN+rVV10 relaxation of a metal's crystal and slab, 2 runs (8 atoms): 34 to 186 s each on 16 vCPUs (Intel Xeon)."]}